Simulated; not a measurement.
{"step": "Sc(cyclo[C(CH2)CHCHCHCH])(MeCp)2* → Sc(MeCp)2* + cyclo[C(CH2)CHCHCHCH]*", "abbreviations": {"MeCp": "methylcyclopentadienyl, C6H7"}, "face": "Al₃Sc(111)", "about": "Part of a network of reactions for the thermal atomic layer deposition of Al3Sc on itself. The slab was cut from the crystal at rev-vdW-DF2's lattice (a = 4.094 Å), and is 7.3 Å thick, with its lowest 50% of atoms held and Al and Sc outermost. In rev-vdW-DF2 it had the lowest surface energy of 9 endings of 5 low-index faces that aren't polar, each in its smallest cell, at chemical potentials midway between those of the film's equilibria with its two neighbouring solids. In rev-vdW-DF2's tests of this slab with Cl, CO and an adatom, a finer k-mesh than the energies' moved an energy of adsorption by up to 0.03 eV (2.3%), a wider cell (where the site was the same) by 0.04 eV (2.8%), and more held layers by 0.11 eV (7.6%), where the percentages are of those energies' mean size.", "method": "Plane-wave PAW DFT in our DFT code. rev-vdW-DF2 made the structures and vibrations, from starts that learned potentials proposed, and r²SCAN+rVV10, optB88-vdW and RPBE are single points on those structures. optB88-vdW is close kin to rev-vdW-DF2, so their agreement shows little, and RPBE has no dispersion, so it binds large fragments too weakly. A star marks what is adsorbed. Each fragment is alone in its cell on a clean face, where a film that grows is crowded and rough. Energies are electronic, with no zero-point energy unless they say so. The slab is Al84Sc28, with its lowest 56 atoms held, in a cell of 2.03 nm² by 27.5 Å, with a dipole correction. Its k-mesh is 2×2 shifted for structures and 2×2 shifted for energies, which are extrapolated from a Gaussian smearing of 0.2 eV. Each energy had a search for lower electronic states. rev-vdW-DF2's also tested for a magnet, and the other methods have spin only where it found one. Wavenumbers are with the slab held still, so by the reduced mass the stretch of a bond to one of its atoms is too low, by up to about half where that atom is much the lighter. Reactants and products are each at their lowest found, and apart, from runs that aren't among those timed here. Atoms count as bonded within 1.22 times the sum of their covalent radii plus 0.1 Å, and hollows of different stacking aren't told apart.", "search": "The learned potential PET-MAD began 64 scans, and refined the lowest, which it also tried at 24 other places. Another learned potential climbed from 32 copies of the lowest tops. A second search began from a low pose of Sc(cyclo[C(CH2)CHCHCHCH])(MeCp)2* that DFT had relaxed. DFT tried 6 of the lowest paths, and a lower one may exist. Moves between sites and conformers are taken to be faster than the step. One calculator jumped between all these structures, which is the likely cause of any warning on its trajectory's energy.", "known_errors": ["Against 15 barriers of small molecules on Ru, Rh, Ir and NiAl, derived from measurements (three are those of functionals that match molecular beams, one of them RPBE), the mean absolute error was 0.41 eV (46% of the mean size) in rev-vdW-DF2, 0.50 (55%) in r²SCAN+rVV10, 0.35 (39%) in optB88-vdW and 0.16 (18%) in RPBE. On average rev-vdW-DF2 put the 7 from the gas 0.56 eV (77%) too low, the 5 splittings on the surface 0.29 eV (31%) too low and the 3 recombinations 0.28 eV (22%) too high. In rev-vdW-DF2, 29 differences between them of over 0.2 eV (0.87 on average) were 58% off, and 86% had the right sign. So rev-vdW-DF2 missed our pass mark (0.2 eV and 25%, with differences under 50% off and 85% right in sign). RPBE met it. Trends between faces are barely tested. No measured case had a halogen, a precursor or a large ligand, or was on Mo or a silicide.", "In all 26 whole reactions that were checked against tabulated enthalpies (of metal halides, carbonyls and RuO₄), all four methods put the way from the gaseous precursor to the film too far uphill, by a mean 1.6 to 1.9 eV a molecule (47% to 57% of the mean size). Their spread doesn't show this error, and how it's shared among the steps is unknown.", "A random 162 steps were searched again on PET-MAD alone, about three times as hard and from another seed. In rev-vdW-DF2 its top was over 0.1 eV lower (about 14% of a typical barrier) in 24, and that much higher in 11. Only 10 of the lower ones were converged saddles that lead to the products, and those were at most 0.5 eV lower.", "As a test of the program alone, VASP made r²SCAN+rVV10 single points on the same structures for 1099 steps of smaller fragments without spin. Its barriers differed from our DFT code's by a mean 0.004 eV (0.6% of their mean size), and by at most 0.03."], "outcome": "The top is a saddle that was converged on DFT's forces, with a negative curvature along its mode. DFT relaxations from its two sides gave the structures before and after it. Those could stop at 0.05 eV/Å, so either may be a shelf and no true minimum.", "top_above_the_reactants_eV": {"rev-vdW-DF2": 0.35, "r²SCAN+rVV10": 0.41, "optB88-vdW": 0.36, "RPBE": 0.12, "range": "0.29 eV, 94% of their mean size (0.06 eV without RPBE)"}, "reaction_energy_eV": {"rev-vdW-DF2": -0.37, "r²SCAN+rVV10": -0.43, "optB88-vdW": -0.3, "RPBE": -0.54, "range": "0.24 eV, 59% of their mean size (0.13 eV without RPBE)", "signs": "agree"}, "rates": {"about": "By transition-state theory, at kT/h over the highest in free energy of the top and the two sides, with no tunnelling, diffusion or count of equivalent paths. Where two fragments meet, a constant is per site, and is to be multiplied by both coverages. The adsorbate's atoms vibrate harmonically on a rigid slab, with imaginary modes and those under 50 cm⁻¹ raised to that, which understates the entropy of what is loosely bound.", "°C": [200, 300, 400], "forward": {"rev-vdW-DF2_zero_point_change_to_the_top_eV": -0.01, "rev-vdW-DF2_prefactor_over_the_top_at_300_°C_per_s": "8.8e+12", "log10_rate_constant_per_s": {"rev-vdW-DF2": [9.3, 9.9, 10.4], "r²SCAN+rVV10": [8.7, 9.5, 10.0], "optB88-vdW": [9.2, 9.9, 10.3], "RPBE": [11.8, 12.0, 12.1], "range": [3.1, 2.5, 2.1], "range_without_RPBE": [0.6, 0.4, 0.4]}}, "backward": {"rev-vdW-DF2_zero_point_change_to_the_top_eV": -0.01, "rev-vdW-DF2_prefactor_over_the_top_at_300_°C_per_s": "4.8e+12", "log10_rate_constant_per_s": {"rev-vdW-DF2": [5.0, 6.4, 7.3], "r²SCAN+rVV10": [3.9, 5.4, 6.5], "optB88-vdW": [5.7, 6.9, 7.8], "RPBE": [5.7, 7.0, 7.8], "range": [1.8, 1.6, 1.3], "range_without_RPBE": [1.8, 1.5, 1.3]}}}, "in_rev-vdW-DF2": {"apart": {"Sc(cyclo[C(CH2)CHCHCHCH])(MeCp)2*": "Sc to 3 Al and 1 Sc; C to 1 Al; C to 1 Sc (×10); H to 1 Sc", "Sc(MeCp)2*": "Sc to 3 Al and 1 Sc; C to 1 Sc (×5)", "cyclo[C(CH2)CHCHCHCH]*": "C to 1 Al; C to 1 Sc (×5)"}, "along_the_path": {"before": {"eV_against_the_top_on_the_structures_mesh": -0.35, "parting_Sc1–C10_Å": 2.77, "bonded": "Sc to 3 Al and 1 Sc; C to 1 Al; C to 1 Sc (×10); H to 1 Sc"}, "top": {"eV_against_the_top_on_the_structures_mesh": 0.0, "parting_Sc1–C10_Å": 4.06, "bonded": "Sc to 2 Al and 2 Sc; C to 1 Al; C to 1 Sc (×10)"}, "after": {"eV_against_the_top_on_the_structures_mesh": -0.58, "parting_Sc1–C10_Å": 5.21, "bonded": "Sc to 3 Al and 1 Sc; C to 1 Al; C to 1 Sc (×10)"}}, "at_the_top": {"bonds_to_the_slab_Å": {"Sc1–Al(s)": [2.63, 3.26], "Sc1–Sc(s)": [3.33, 3.6], "C2–Al(s)": [2.1], "C5–Sc(s)": [2.59], "C6–Sc(s)": [2.54], "C8–Sc(s)": [2.52], "C10–Sc(s)": [2.5], "C12–Sc(s)": [2.52], "C31–Sc(s)": [2.58], "C32–Sc(s)": [2.54], "C34–Sc(s)": [2.55], "C36–Sc(s)": [2.52], "C38–Sc(s)": [2.53]}, "own_bonds_Å": {"C2–C5": 1.47, "C5–C6": 1.44, "C6–C8": 1.43, "C8–C10": 1.41, "C5–C12": 1.43, "C10–C12": 1.43, "Sc1–C18": 2.49, "C14–C18": 1.5, "Sc1–C19": 2.46, "C18–C19": 1.42, "Sc1–C21": 2.43, "C19–C21": 1.43, "Sc1–C23": 2.47, "C21–C23": 1.42, "Sc1–C25": 2.47, "C18–C25": 1.44, "C23–C25": 1.41, "C27–C31": 1.5, "Sc1–C32": 2.66, "C31–C32": 1.43, "Sc1–H33": 2.2, "C32–C34": 1.43, "C34–C36": 1.41, "C31–C38": 1.41, "C36–C38": 1.43}, "bader_charge_e": -1.2, "bader_charges_e": {"Sc1": 1.41, "C2": -0.54, "C5": -0.11, "C6": -0.22, "C8": -0.16, "C10": -0.15, "C12": -0.19, "C14": 0.03, "C18": -0.13, "C19": -0.16, "C21": -0.23, "C23": -0.14, "C25": -0.18, "C27": 0.03, "C31": -0.1, "C32": -0.3, "C34": -0.15, "C36": -0.16, "C38": -0.16}, "work_function_eV": {"clean": 4.43, "with_it": 3.66}, "d_band_centre_of_the_bonded_atoms_when_clean_eV": 1.96, "largest_move_of_a_slab_atom_Å": 0.93, "wavenumbers_cm-1": "35i 40 56 60 65 70 74 85 99 104 106 121 143 151 155 206 222 225 252 259 286 303 306 321 324 326 334 363 416 578 590 594 595 602 620 622 622 629 636 710 737 743 767 789 791 807 809 819 826 833 839 848 866 907 908 923 942 955 962 973 992 995 1001 1009 1014 1018 1026 1028 1032 1040 1048 1063 1202 1202 1207 1215 1220 1225 1323 1329 1339 1354 1361 1363 1373 1374 1378 1383 1392 1398 1424 1436 1436 1438 1450 1467 1475 2910 2914 2935 2955 2969 2973 2980 2994 3022 3036 3084 3100 3106 3111 3121 3122 3123 3131 3138 3143", "structure_Å": "Sc1 0.00 0.00 2.15; C2 -3.30 -6.90 2.06; H3 -4.22 -7.32 2.49; H4 -2.42 -7.46 2.41; C5 -3.16 -5.45 2.28; C6 -4.22 -4.48 2.29; H7 -5.28 -4.71 2.38; C8 -3.64 -3.19 2.52; H9 -4.20 -2.27 2.70; C10 -2.24 -3.35 2.62; H11 -1.53 -2.57 2.85; C12 -1.94 -4.73 2.44; H13 -0.96 -5.19 2.58; C14 -1.09 -1.07 5.36; H15 -0.13 -1.60 5.41; H16 -1.86 -1.81 5.08; H17 -1.32 -0.72 6.37; C18 -1.07 0.08 4.40; C19 -2.06 0.41 3.44; H20 -2.96 -0.16 3.22; C21 -1.69 1.63 2.80; H22 -2.34 2.23 2.14; C23 -0.48 2.08 3.40; H24 0.05 3.00 3.14; C25 -0.08 1.12 4.35; H26 0.80 1.18 4.99; C27 4.13 0.08 3.42; H28 3.53 0.97 3.16; H29 4.33 0.12 4.51; H30 5.10 0.17 2.91; C31 3.43 -1.19 3.07; C32 2.02 -1.42 3.14; H33 1.37 -0.73 3.71; C34 1.78 -2.83 2.99; H35 0.82 -3.33 3.07; C36 3.02 -3.45 2.77; H37 3.19 -4.52 2.65; C38 4.04 -2.44 2.82; H39 5.11 -2.62 2.74; Sc(s) -1.67 1.77 -0.13; Sc(s) 2.66 -1.99 0.75; Al(s) -2.19 -1.00 -0.05; Al(s) 0.57 -0.11 -0.42; Al(s) -3.40 -6.82 -0.04; Sc(s) -2.84 -3.89 0.24"}}, "notes": ["Whatever has over nine atoms other than H is in a wider cell than the rest. Each energy is taken against its own cell's clean slab."], "doubts": ["Some of these results are doubtful; see the notes after them."], "notes_on_the_results": {"doubts": ["Sc(cyclo[C(CH2)CHCHCHCH])(MeCp)2* is 0.13 eV higher in rev-vdW-DF2 in the lowest pose found with no bond past the usual limit.", "Sc(cyclo[C(CH2)CHCHCHCH])(MeCp)2* has a ring that lies on the slab, and holds its Sc by only one carbon, so it's well on the way to splitting.", "The top moves an atom of the slab by 0.93 Å, so it doesn't simply lie on the face as that was cut."]}, "run_times": ["a search for a fragment's poses with the learned potential PET-MAD (151 atoms): 2,658 s on 16 vCPUs (AMD EPYC).", "a search for a step's saddles with the learned potential PET-MAD, 2 runs (151 atoms): 3,384 to 7,899 s each on 16 vCPUs (AMD EPYC).", "rev-vdW-DF2 search for a saddle and its ends in our DFT code, with the learned potential PET-MAD choosing the steps, 3 runs (151 atoms): 371 to 3,945 s each on 16 vCPUs (AMD EPYC, Intel Xeon).", "rev-vdW-DF2 relaxation of a slab in our DFT code (112 atoms): 53 s on 16 vCPUs (AMD EPYC).", "rev-vdW-DF2 single point on a slab in our DFT code, with a search for lower electronic states, 3 runs (112 to 151 atoms): 47 to 405 s each on 16 vCPUs (AMD EPYC, Intel Xeon).", "r²SCAN+rVV10 single point on a slab in our DFT code, with a search for lower electronic states, 2 runs (112 to 151 atoms): 153 to 200 s each on 16 vCPUs (AMD EPYC, Intel Xeon).", "optB88-vdW single point on a slab in our DFT code, with a search for lower electronic states, 2 runs (112 to 151 atoms): 37 to 110 s each on 16 vCPUs (AMD EPYC, Intel Xeon).", "RPBE single point on a slab in our DFT code, with a search for lower electronic states, 2 runs (112 to 151 atoms): 37 to 63 s each on 16 vCPUs (AMD EPYC, Intel Xeon).", "searches for saddles and their ends with a learned potential, and not DFT (151 atoms): 40 s on one shared H100.", "rev-vdW-DF2 force constants of an adsorbate by finite differences in our DFT code, 7 runs (151 atoms): 793 to 2,283 s each on 16 vCPUs (AMD EPYC, Intel Xeon)."]}